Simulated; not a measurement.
{"formula": "Cr3Si", "space_group": "Pm-3n", "property": "magnetic order and moments", "units": {"net spin moment": "μB per formula unit", "spin moment of Cr": "μB"}, "notes": ["An atom's calculated moment is the spin within a sphere whose radius is about 0.4 of its shortest bond. That isn't what is measured: in an ionic crystal it leaves out part of the ion's spin, a tenth in one test. So no difference from a measured moment is worked out.", "The measured volume is a single paper's, mostly at room temperature, and other papers' can differ from it by 1 or 2%.", "A ground state's magnetic order is among collinear orders.", "A ground state's net spin moment is of the spins alone.", "A ground state's spin moment of Cr is of the spin within an atomic sphere.", "A hybrid's magnetic order is among a few collinear orders from r²SCAN's search.", "The starting structure is a measured one from the Crystallography Open Database, with 8 atoms in the primitive cell.", "Each ground state has the lowest of a few collinear magnetic orders, which needn't be the real crystal's.", "A method without structure_from relaxed the crystal itself. Its time sums all of its runs on this crystal, with any search of magnetic orders. A method with structure_from starts from that ground state, whose runs its time leaves out, and so does one with relaxed_again_from, which then relaxes the crystal by its own method. Runs on elements and free atoms, which many crystals share, are mostly left out too. Machines differ, so like runs' times can differ severalfold. K-points are counted before symmetry."], "calculated": {"the local density approximation": [{"method": "LDA", "program": "our DFT code", "values": {"magnetic order": "none", "net spin moment": 0.0, "spin moment of Cr": 0.0}, "volume_above_measured_percent": -8.2, "vCPU_hours": 1.0, "longest_run": "Our DFT code, LDA single point (16 atoms, 250 k-points, spin-polarised, light settings): 2.6 min on 4 vCPUs (Intel Xeon)"}], "GGAs": [{"method": "AM05", "program": "VASP 6.6.1", "values": {"magnetic order": "none", "net spin moment": 0.0, "spin moment of Cr": 0.0}, "volume_above_measured_percent": -6.0}, {"method": "BLYP", "program": "our DFT code", "values": {"magnetic order": "none", "net spin moment": 0.0, "spin moment of Cr": 0.0}, "volume_above_measured_percent": 0.6, "vCPU_hours": 1.4, "longest_run": "Our DFT code, BLYP single point (16 atoms, 250 k-points, spin-polarised, light settings): 3.0 min on 4 vCPUs (Intel Xeon)"}, {"method": "PBE", "program": "VASP 6.6.1", "values": {"magnetic order": "none", "net spin moment": 0.0, "spin moment of Cr": 0.0}, "volume_above_measured_percent": -2.7}, {"method": "PBE", "program": "our DFT code", "values": {"magnetic order": "none", "net spin moment": 0.0, "spin moment of Cr": 0.0}, "volume_above_measured_percent": -2.8, "vCPU_hours": 0.84, "longest_run": "Our DFT code, PBE single point (16 atoms, 250 k-points, spin-polarised, light settings): 2.4 min on 4 vCPUs (Intel Xeon)"}, {"method": "PBEsol", "program": "our DFT code", "values": {"magnetic order": "none", "net spin moment": 0.0, "spin moment of Cr": 0.0}, "volume_above_measured_percent": -5.8, "vCPU_hours": 1.1, "longest_run": "Our DFT code, PBEsol single point (16 atoms, 250 k-points, spin-polarised, light settings): 3.0 min on 4 vCPUs (Intel Xeon)"}, {"method": "PBEsol", "program": "VASP 6.6.1", "values": {"magnetic order": "none", "net spin moment": 0.0, "spin moment of Cr": 0.0}, "volume_above_measured_percent": -5.7}, {"method": "revPBE", "program": "our DFT code", "values": {"magnetic order": "none", "net spin moment": 0.0, "spin moment of Cr": 0.0}, "volume_above_measured_percent": -1.4, "vCPU_hours": 1.6, "longest_run": "Our DFT code, revPBE single point (16 atoms, 250 k-points, spin-polarised, light settings): 3.1 min on 4 vCPUs (Intel Xeon)"}, {"method": "RPBE", "program": "our DFT code", "values": {"magnetic order": "none", "net spin moment": 0.0, "spin moment of Cr": 0.0}, "volume_above_measured_percent": -0.9, "vCPU_hours": 1.4, "longest_run": "Our DFT code, RPBE single point (16 atoms, 250 k-points, spin-polarised, light settings): 2.7 min on 4 vCPUs (Intel Xeon)"}], "GGAs with dispersion forces": [{"method": "BEEF-vdW", "program": "VASP 6.6.1", "values": {"magnetic order": "none", "net spin moment": 0.0, "spin moment of Cr": 0.0}, "volume_above_measured_percent": -2.6}, {"method": "optB86b-vdW", "program": "VASP 6.6.1", "values": {"magnetic order": "none", "net spin moment": 0.0, "spin moment of Cr": 0.0}, "volume_above_measured_percent": -4.2}, {"method": "optB88-vdW", "program": "VASP 6.6.1", "values": {"magnetic order": "none", "net spin moment": 0.0, "spin moment of Cr": 0.0}, "volume_above_measured_percent": -3.0}, {"method": "PBE+D3", "program": "our DFT code", "values": {"magnetic order": "none", "net spin moment": 0.0, "spin moment of Cr": 0.0}, "volume_above_measured_percent": -5.6, "vCPU_hours": 1.1, "longest_run": "Our DFT code, PBE+D3 single point (16 atoms, 250 k-points, spin-polarised, light settings): 3.2 min on 4 vCPUs (Intel Xeon)"}, {"method": "rev-vdW-DF2", "program": "VASP 6.6.1", "values": {"magnetic order": "none", "net spin moment": 0.0, "spin moment of Cr": 0.0}, "volume_above_measured_percent": -4.1}, {"method": "revPBE+D3", "program": "our DFT code", "values": {"magnetic order": "none", "net spin moment": 0.0, "spin moment of Cr": 0.0}, "volume_above_measured_percent": -7.0, "vCPU_hours": 1.0, "longest_run": "Our DFT code, revPBE+D3 single point (16 atoms, 250 k-points, spin-polarised, light settings): 3.2 min on 4 vCPUs (Intel Xeon)"}, {"method": "rVV10", "program": "VASP 6.6.1", "values": {"magnetic order": "none", "net spin moment": 0.0, "spin moment of Cr": 0.0}, "volume_above_measured_percent": -1.8}, {"method": "vdW-DF-cx", "program": "VASP 6.6.1", "values": {"magnetic order": "none", "net spin moment": 0.0, "spin moment of Cr": 0.0}, "volume_above_measured_percent": -5.2}, {"method": "vdW-DF2", "program": "VASP 6.6.1", "values": {"magnetic order": "none", "net spin moment": 0.0, "spin moment of Cr": 0.0}, "volume_above_measured_percent": 1.9}, {"method": "vdW-DF3-opt2", "program": "VASP 6.6.1", "values": {"magnetic order": "none", "net spin moment": 0.0, "spin moment of Cr": 0.0}, "volume_above_measured_percent": -4.4}], "meta-GGAs": [{"method": "LAK", "program": "VASP 6.6.1", "qualified_as": {"net spin moment": "in its own antiferromagnetic order"}, "values": {"magnetic order": "antiferromagnetic", "net spin moment": 0.0, "spin moment of Cr": 2.16}, "volume_above_measured_percent": 7.8}, {"method": "MS2", "program": "VASP 6.6.1", "values": {"magnetic order": "none", "net spin moment": 0.0, "spin moment of Cr": 0.0}, "volume_above_measured_percent": -5.1}, {"method": "OFR2", "program": "VASP 6.6.1", "values": {"magnetic order": "none", "net spin moment": 0.0, "spin moment of Cr": 0.0}, "volume_above_measured_percent": -5.5}, {"method": "revTPSS", "program": "VASP 6.6.1", "values": {"magnetic order": "none", "net spin moment": 0.0, "spin moment of Cr": 0.0}, "volume_above_measured_percent": -5.3}, {"method": "r²SCAN", "program": "our DFT code", "qualified_as": {"net spin moment": "in its own antiferromagnetic order"}, "notes": ["In our tests r²SCAN made most magnetic metals' net moments too large, a few by over half. A weak moment can be several times too large, and even a large one may not be real."], "values": {"magnetic order": "antiferromagnetic", "net spin moment": 0.0, "spin moment of Cr": 1.01}, "volume_above_measured_percent": -3.0, "vCPU_hours": 3.6, "longest_run": "Our DFT code, r²SCAN single point (16 atoms, 250 k-points, spin-polarised, light settings): 3.4 min on 4 vCPUs (Intel Xeon)"}, {"method": "r²SCAN", "program": "VASP 6.6.1", "qualified_as": {"net spin moment": "in its own antiferromagnetic order"}, "notes": ["In our tests r²SCAN made most magnetic metals' net moments too large, a few by over half. A weak moment can be several times too large, and even a large one may not be real."], "values": {"magnetic order": "antiferromagnetic", "net spin moment": 0.0, "spin moment of Cr": 0.97}, "volume_above_measured_percent": -3.1}, {"method": "r²SCAN", "program": "ABINIT 10.8.3", "qualified_as": {"net spin moment": "in its own antiferromagnetic order"}, "notes": ["In our tests r²SCAN made most magnetic metals' net moments too large, a few by over half. A weak moment can be several times too large, and even a large one may not be real."], "values": {"magnetic order": "antiferromagnetic", "net spin moment": 0.0, "spin moment of Cr": 0.99}, "volume_above_measured_percent": -3.2}, {"method": "r²SCAN+D3", "program": "our DFT code", "qualified_as": {"magnetic order": "undecided", "net spin moment": "in its own antiferromagnetic order"}, "notes": ["In our tests, without D3, r²SCAN made most magnetic metals' net moments too large, a few by over half. A weak moment can be several times too large, and even a large one may not be real."], "values": {"magnetic order": "antiferromagnetic", "net spin moment": 0.0, "spin moment of Cr": 0.73}, "volume_above_measured_percent": -5.2, "vCPU_hours": 4.5, "longest_run": "Our DFT code, r²SCAN+D3 relaxation (8 atoms, 500 k-points, spin-polarised, 10 steps): 3.5 min on 16 vCPUs (Intel Xeon)"}, {"method": "r²SCAN+D4", "program": "our DFT code", "qualified_as": {"net spin moment": "in its own antiferromagnetic order"}, "notes": ["In our tests, without D4, r²SCAN made most magnetic metals' net moments too large, a few by over half. A weak moment can be several times too large, and even a large one may not be real."], "values": {"magnetic order": "antiferromagnetic", "net spin moment": 0.0, "spin moment of Cr": 0.85}, "volume_above_measured_percent": -4.4, "vCPU_hours": 4.7, "longest_run": "Our DFT code, r²SCAN+D4 single point (8 atoms, 1,024 k-points, spin-polarised): 6.1 min on 4 vCPUs (Intel Xeon)"}, {"method": "r²SCAN+rVV10", "program": "our DFT code", "qualified_as": {"net spin moment": "in its own antiferromagnetic order"}, "notes": ["In our tests, without rVV10, r²SCAN made most magnetic metals' net moments too large, a few by over half. A weak moment can be several times too large, and even a large one may not be real."], "values": {"magnetic order": "antiferromagnetic", "net spin moment": 0.0, "spin moment of Cr": 0.86}, "volume_above_measured_percent": -4.2, "vCPU_hours": 4.1, "longest_run": "Our DFT code, r²SCAN+rVV10 relaxation (8 atoms, 500 k-points, spin-polarised, 11 steps): 2.8 min on 16 vCPUs (AMD EPYC)"}, {"method": "SCAN", "program": "VASP 6.6.1", "qualified_as": {"net spin moment": "in its own antiferromagnetic order"}, "values": {"magnetic order": "antiferromagnetic", "net spin moment": 0.0, "spin moment of Cr": 1.07}, "volume_above_measured_percent": -4.7}], "hybrid functionals": [{"method": "B3LYP", "program": "our DFT code", "qualified_as": {"magnetic order": "its energy against the other sort of order wasn't established", "net spin moment": "in its own antiferromagnetic order"}, "values": {"magnetic order": "antiferromagnetic", "net spin moment": 0.0, "spin moment of Cr": 3.2}, "volume_above_measured_percent": 25.3, "vCPU_hours": 18, "longest_run": "Our DFT code, B3LYP relaxation (8 atoms, 128 k-points, spin-polarised, 10 steps): 24 min on 16 vCPUs (Intel Xeon)"}, {"method": "HSE06", "program": "our DFT code", "qualified_as": {"magnetic order": "its energy against the other sort of order wasn't established", "net spin moment": "in its own antiferromagnetic order"}, "values": {"magnetic order": "antiferromagnetic", "net spin moment": 0.0, "spin moment of Cr": 3.28}, "volume_above_measured_percent": 23.3, "vCPU_hours": 16, "longest_run": "Our DFT code, HSE06 relaxation (8 atoms, 128 k-points, spin-polarised, 12 steps): 12 min on 16 vCPUs (AMD EPYC)"}, {"method": "HSE06+D3", "program": "our DFT code", "qualified_as": {"magnetic order": "its energy against the other sort of order wasn't established", "net spin moment": "in its own antiferromagnetic order"}, "values": {"magnetic order": "antiferromagnetic", "net spin moment": 0.0, "spin moment of Cr": 3.14}, "volume_above_measured_percent": 16.4, "vCPU_hours": 16, "longest_run": "Our DFT code, HSE06+D3 relaxation (8 atoms, 128 k-points, spin-polarised, 11 steps): 26 min on 16 vCPUs (Intel Xeon)"}, {"method": "HSEsol", "program": "our DFT code", "qualified_as": {"magnetic order": "its energy against the other sort of order wasn't established", "net spin moment": "in its own antiferromagnetic order"}, "values": {"magnetic order": "antiferromagnetic", "net spin moment": 0.0, "spin moment of Cr": 3.15}, "volume_above_measured_percent": 18.3, "vCPU_hours": 13, "longest_run": "Our DFT code, HSEsol relaxation (8 atoms, 128 k-points, spin-polarised, 11 steps): 21 min on 16 vCPUs (Intel Xeon)"}, {"method": "PBE0", "program": "our DFT code", "qualified_as": {"magnetic order": "its energy against the other sort of order wasn't established", "net spin moment": "in its own antiferromagnetic order"}, "values": {"magnetic order": "antiferromagnetic", "net spin moment": 0.0, "spin moment of Cr": 3.26}, "volume_above_measured_percent": 23.0, "vCPU_hours": 13, "longest_run": "Our DFT code, PBE0 relaxation (8 atoms, 128 k-points, spin-polarised, 11 steps): 10 min on 16 vCPUs (AMD EPYC)"}, {"method": "r²SCAN0", "program": "our DFT code", "qualified_as": {"magnetic order": "its energy against the other sort of order wasn't established", "net spin moment": "in its own antiferromagnetic order"}, "values": {"magnetic order": "antiferromagnetic", "net spin moment": 0.0, "spin moment of Cr": 3.44}, "volume_above_measured_percent": 25.4, "vCPU_hours": 12, "longest_run": "Our DFT code, r²SCAN0 relaxation (8 atoms, 128 k-points, spin-polarised, 8 steps): 15 min on 16 vCPUs (Intel Xeon)"}, {"method": "r²SCANh", "program": "our DFT code", "qualified_as": {"magnetic order": "its energy against the other sort of order wasn't established", "net spin moment": "in its own antiferromagnetic order"}, "values": {"magnetic order": "antiferromagnetic", "net spin moment": 0.0, "spin moment of Cr": 3.11}, "volume_above_measured_percent": 19.8, "vCPU_hours": 11, "longest_run": "Our DFT code, r²SCANh relaxation (8 atoms, 128 k-points, spin-polarised, 17 steps): 17 min on 16 vCPUs (AMD EPYC)"}]}, "without_a_value": [{"methods": ["PBE+U in our DFT code"], "why": "Our set-up doesn't run it: PBE+U's Hubbard U and elements' energies were fitted to oxides, and don't hold in an alloy."}, {"methods": ["r²SCAN-L in VASP"], "why": "It gave no result. The electrons settled in another state when the bands were calculated."}], "notes_on_the_results": {"notes_on_several_methods": [{"methods": ["B3LYP", "HSE06", "HSE06+D3", "HSEsol", "PBE0", "r²SCAN0", "r²SCANh"], "note": "Its relaxed structure has space group R-3c."}]}}